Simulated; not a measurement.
{"material": "P4/mmm TiAlN₂(001) [rock salt (100)] on P6₃/mmc Pr(0001)", "family": "joints between two conductors", "design": {"substrate": "Pr", "film": "TiAlN2", "fit": 1}, "method": "One abrupt interface between two stoichiometric slabs in vacuum, at 0 K, with the film strained to the substrate. Indices are on the axes of each space group's standard setting. Each crystal was relaxed beforehand in r²SCAN+rVV10 in VASP. The learned potential PET-MAD ranked its faces and endings, and with D3 chose the arrangement, and but for magnetic metals and some other magnets set the film's thinning and inner displacements and each slab's far face, which DFT holds as they are. r²SCAN+rVV10 in our DFT code (PAW, 480 eV, dipole correction) relaxed up to 6 Å on each side of the interface, and the same atoms of each slab alone, for up to three pairs of endings. The values are those of the pair with the highest work of separation less the cost of its two cuts, which is the potential's less what the bare slabs gain in DFT.", "check_against_measurements": {"summary": "The works were compared with published values for 30 pairs. The 6 pairs of solid elements, whose values rest on estimated surface energies, were 0.27 J/m² off (root mean square), but the 24 of a metal on a carbide, nitride or boride, mostly measured as liquid drops and then raised by 28% (the median by which the solid metals' calculated surface energies exceed their liquids' measured surface tensions), were 1.3 J/m² too high on average, and their differences hardly beat predicting none (1.15 against 1.26 J/m²). The work functions of 41 faces, nearly all of elements, were 0.31 eV off, and 0.11 eV too low on average. Works between other compounds, and the distance, are unchecked. About a fifth of the library was added after this comparison: most of its magnets, ordered alloys and semimetals, every crystal of over 24 atoms, and those with Pr, Nd or a noble gas.", "properties": {"work of separation": {"bar": "missed, with an error in a change of 1.18 J/m², against a bar of 0.45 and 1.44 for predicting no change", "least_change_taken_as_resolved": "1.45 J/m²"}, "contact potential": {"bar": "missed, with an error in a change of 0.41 eV, against a bar of 0.30 and 0.82 for predicting no change", "least_change_taken_as_resolved": "0.45 eV"}}}, "warnings": ["Under this face, TiAlN₂'s ordered cell has planes with unlike shares of Al and Ti, where a random alloy's are alike. So its bare levels and the values belong to this ordering and ending, and needn't be the alloy's.", "The 4f electrons of Pr are held in the core, as for a trivalent atom, by pslibrary's PAW files with an added f projector that was set by agreement with VASP.", "TiAlN₂ is a small ordered cell, which stands for a crystal whose mixed atoms are usually disordered.", "Nothing tests how far the two crystals would react in time, or whether this interface could be grown. Other faces, endings or oxygen contents can give very different values."], "caution": "Some of these results are doubtful; see the notes after them.", "substrate": {"formula": "Pr", "space_group": "P6_3/mmc", "lattice_lengths_A": [3.727, 3.727, 11.948], "face": "(0001)", "cells_in_the_ending": 1, "outer_planes_before_relaxing": "Pr, Pr at 3.0 Å", "bare_work_function_eV": 3.36}, "film": {"formula": "TiAlN2", "space_group": "P4/mmm", "lattice_lengths_A": [2.923, 2.923, 4.207], "face": "(001)", "cells_in_the_ending": 1, "outer_planes_before_relaxing": "TiN, AlN at 2.1 Å", "on_the_relaxed_bare_face": "each element's outermost atom lies at a depth of 0.0 Å for N, 0.1 Å for Ti and 2.1 Å for Al", "note": "The lattice lengths are the unstrained crystal's, and the bare levels the strained film's.", "bare_work_function_eV": 1.59}, "fit": "16 cells of TiAlN₂(001) on 11 of Pr(0001), with [1-20] along [1-100], in 132.3 Å² and 236 atoms; the film is strained by +0.0% and −3.2% in the plane and +1.6% along its normal", "values": {"work_of_separation_J_per_m2": 1.78, "shortest_distance_across_A": 2.77, "contact_potential_eV": -1.77}, "standard_errors": {}, "definitions": {"work_of_separation_J_per_m2": "The energy to part the interface into two relaxed slabs, with the film still strained.", "shortest_distance_across_A": "The shortest distance between an atom of the substrate and one of the film.", "contact_potential_eV": "The film's work function less the substrate's, on the bare faces that join."}, "search": ["the learned potential PET-MAD, with D3's dispersion, relaxed 32 placings of 2 pairs of endings, and has a work of separation of 1.66 J/m² for this one", "Pr ends, before relaxing and in one cell of its face, in Pr, Pr at 3.0 Å", "TiAlN₂ ends, before relaxing and in one cell of its face, in TiN, AlN at 2.1 Å", "TiAlN₂'s indices are on its ordered cell's axes, and its (001) is the (100) face of its parent rock salt", "the potential has no spin, and was given La in place of Pr"], "other_endings": ["in the same DFT with TiAlN₂ ending in AlN, TiN at 2.1 Å, which ranks 0.29 J/m² behind: contact potential −0.90 eV and work of separation 1.49 J/m², with a bare work function of 2.46 eV for TiAlN₂ and N–Pr nearest across (its joined cell's furthest atom, of Pr, moved 0.89 Å; less sure, for a rearranged bare slab)"], "bonding": "shortest distance across 2.77 Å (N–Pr, the film's atom first); contacts within 1.17 times their covalent radii and 0.7 Å of both atoms' shortest: N–Pr 9.1 per nm² at 2.77–3.16 Å, Ti–Pr 19.6 per nm² at 2.97–3.47 Å", "structure": {"cell_A": [[0.0, 6.456, 0.0], [-20.499, -3.228, 0.0], [0.0, 0.0, 35.84]], "symbols": "Pr Pr Pr Pr Pr Pr Pr Pr Pr Pr Pr Pr Pr Pr Pr Pr Pr Pr Pr Pr Pr Pr Pr Pr Pr Pr Pr Pr Pr Pr Pr Pr Pr Pr Pr Pr Pr Pr Pr Pr Pr Pr Pr Pr Al N Ti N Al N Ti N Al N Ti N Al N Ti N Al N Ti N Al N Ti N Al N Ti N Al N Ti N Al N Ti N Al N Ti N Al N Ti N Al N Ti N Al N Ti N Al N Ti N Al N Ti N Al N Ti N Al N Ti N Al N Ti N Al N Ti N Al N Ti N Al N Ti N Al N Ti N Al N Ti N Al N Ti N Al N Ti N Al N Ti N Al N Ti N Al N Ti N Al N Ti N Al N Ti N Al N Ti N Al N Ti N Al N Ti N Al N Ti N Al N Ti N Al N Ti N Al N Ti N Al N Ti N Al N Ti N Al N Ti N Al N Ti N Al N Ti N Al N Ti N Al N Ti N Al N Ti N Al N Ti N Al N Ti N Al N Ti N", "substrate_atoms": 44, "positions_from_the_learned_potential_A": [[-18.63, 2.15, 6.88], [-18.63, -0.01, 9.67], [-18.55, 2.05, 12.41], [-0.68, 5.34, 15.55], [-14.9, 2.15, 6.88], [-14.9, -0.01, 9.67], [-14.98, 2.21, 13.02], [-17.28, 0.99, 15.6], [-16.77, -1.08, 6.88], [-16.76, 3.22, 9.67], [-16.78, -1.1, 12.53], [-18.34, -2.65, 15.66], [-11.18, 2.15, 6.88], [-11.17, -0.01, 9.67], [-11.24, 1.9, 12.79], [-12.84, 2.85, 15.62], [-13.04, -1.08, 6.88], [-13.04, 3.22, 9.67], [-12.88, -1.35, 12.58], [-14.25, -0.84, 15.54], [-7.45, 2.15, 6.88], [-7.44, -0.01, 9.67], [-7.38, 1.95, 12.36], [-8.78, 1.88, 15.49], [-9.31, -1.08, 6.88], [-9.31, 3.22, 9.67], [-9.23, -1.29, 12.38], [-10.52, -1.36, 15.6], [-3.72, 2.15, 6.88], [-3.72, -0.01, 9.67], [-3.56, 1.9, 12.65], [-5.71, 2.37, 15.56], [-5.59, 5.37, 6.88], [-5.58, 3.22, 9.67], [-5.48, 5.23, 12.77], [-7.47, -0.86, 15.44], [-20.49, -1.08, 6.88], [-20.49, 3.22, 9.67], [-20.27, -1.18, 12.95], [-1.85, 1.69, 15.45], [-1.86, 5.37, 6.88], [-1.85, 3.22, 9.67], [-1.85, 5.14, 12.47], [-3.78, 4.84, 15.55], [-7.37, -0.79, 28.87], [-9.3, -0.09, 28.96], [-9.29, -0.09, 26.77], [-7.37, -0.8, 26.77], [-7.37, -0.8, 24.66], [-9.29, -0.09, 24.66], [-9.29, -0.09, 22.54], [-7.37, -0.8, 22.56], [-7.38, -0.81, 20.39], [-9.29, -0.1, 20.44], [-9.32, -0.1, 18.31], [-7.38, -0.81, 18.36], [-8.65, 1.83, 28.87], [-10.58, 2.53, 28.96], [-10.57, 2.53, 26.77], [-8.65, 1.83, 26.77], [-8.65, 1.83, 24.66], [-10.57, 2.53, 24.66], [-10.56, 2.53, 22.55], [-8.65, 1.83, 22.56], [-8.66, 1.83, 20.39], [-10.58, 2.53, 20.45], [-10.61, 2.53, 18.28], [-8.69, 1.83, 18.36], [-9.94, 4.45, 28.87], [-11.86, -1.3, 28.96], [-11.86, -1.3, 26.77], [-9.93, 4.45, 26.77], [-9.93, 4.45, 24.66], [-11.86, -1.3, 24.66], [-11.85, -1.31, 22.56], [-9.93, 4.45, 22.56], [-9.93, 4.44, 20.4], [-11.87, -1.31, 20.47], [-11.92, -1.33, 18.33], [-9.97, 4.45, 18.41], [-11.22, 0.62, 28.87], [-13.14, 1.32, 28.96], [-13.14, 1.32, 26.77], [-11.22, 0.62, 26.77], [-11.21, 0.62, 24.66], [-13.14, 1.32, 24.66], [-13.13, 1.32, 22.56], [-11.21, 0.61, 22.56], [-11.2, 0.6, 20.44], [-13.14, 1.3, 20.48], [-13.15, 1.29, 18.42], [-11.23, 0.6, 18.46], [-12.5, 3.24, 28.87], [-14.42, 3.95, 28.96], [-14.42, 3.95, 26.77], [-12.5, 3.24, 26.77], [-12.5, 3.24, 24.66], [-14.42, 3.95, 24.66], [-14.41, 3.94, 22.57], [-12.49, 3.23, 22.57], [-12.48, 3.23, 20.46], [-14.41, 3.94, 20.5], [-14.45, 3.91, 18.41], [-12.53, 3.2, 18.44], [-13.78, -0.59, 28.87], [-15.7, 0.11, 28.96], [-15.7, 0.11, 26.77], [-13.78, -0.59, 26.77], [-13.78, -0.59, 24.66], [-15.7, 0.11, 24.66], [-15.7, 0.11, 22.57], [-13.77, -0.6, 22.58], [-13.77, -0.61, 20.47], [-15.7, 0.11, 20.5], [-15.7, 0.1, 18.41], [-13.81, -0.61, 18.41], [-15.06, 2.03, 28.87], [-16.99, 2.74, 28.96], [-16.98, 2.73, 26.77], [-15.06, 2.03, 26.77], [-15.06, 2.03, 24.66], [-16.98, 2.74, 24.66], [-16.99, 2.74, 22.57], [-15.06, 2.03, 22.58], [-15.06, 2.02, 20.49], [-16.99, 2.73, 20.5], [-16.96, 2.74, 18.42], [-15.07, 2.02, 18.5], [-16.34, -1.8, 28.87], [-18.27, -1.1, 28.96], [-18.26, -1.1, 26.77], [-16.34, -1.8, 26.77], [-16.34, -1.8, 24.66], [-18.26, -1.1, 24.66], [-18.27, -1.09, 22.57], [-16.34, -1.8, 22.58], [-16.34, -1.8, 20.49], [-18.26, -1.08, 20.49], [-18.26, -1.07, 18.42], [-16.34, -1.81, 18.49], [-17.62, 0.82, 28.87], [-19.55, 1.52, 28.96], [-19.54, 1.52, 26.77], [-17.62, 0.82, 26.77], [-17.62, 0.82, 24.66], [-19.54, 1.52, 24.66], [-19.55, 1.53, 22.56], [-17.63, 0.82, 22.58], [-17.63, 0.83, 20.47], [-19.54, 1.54, 20.47], [-19.51, 1.54, 18.3], [-17.61, 0.83, 18.41], [-18.9, 3.44, 28.87], [-0.33, 0.92, 28.96], [-0.32, 0.92, 26.77], [-18.9, 3.44, 26.77], [-18.9, 3.44, 24.66], [-0.32, 0.92, 24.66], [-0.33, 0.92, 22.55], [-18.91, 3.45, 22.58], [-18.92, 3.45, 20.46], [-0.33, 0.93, 20.46], [-0.28, 0.94, 18.31], [-18.88, 3.47, 18.46], [-20.18, -0.39, 28.87], [-1.61, 3.54, 28.96], [-1.61, 3.54, 26.77], [-20.18, -0.39, 26.77], [-20.18, -0.39, 24.66], [-1.61, 3.54, 24.66], [-1.61, 3.55, 22.55], [-20.19, -0.39, 22.57], [-20.2, -0.37, 20.46], [-1.62, 3.56, 20.45], [-1.59, 3.57, 18.3], [-20.17, -0.37, 18.5], [-0.97, 5.46, 28.87], [-2.89, -0.29, 28.96], [-2.89, -0.29, 26.77], [-0.97, 5.46, 26.77], [-0.96, 5.46, 24.66], [-2.89, -0.29, 24.66], [-2.89, -0.29, 22.54], [-0.97, 5.46, 22.57], [-0.96, 5.47, 20.41], [-2.88, -0.27, 20.44], [-2.86, -0.26, 18.29], [-0.93, 5.48, 18.4], [-2.25, 1.63, 28.87], [-4.17, 2.33, 28.96], [-4.17, 2.33, 26.77], [-2.25, 1.63, 26.77], [-2.25, 1.63, 24.66], [-4.17, 2.33, 24.66], [-4.17, 2.34, 22.54], [-2.25, 1.63, 22.57], [-2.24, 1.64, 20.41], [-4.16, 2.34, 20.43], [-4.14, 2.35, 18.3], [-2.22, 1.65, 18.34], [-3.53, 4.25, 28.87], [-5.45, 4.95, 28.96], [-5.45, 4.95, 26.77], [-3.53, 4.25, 26.77], [-3.53, 4.25, 24.66], [-5.45, 4.95, 24.66], [-5.45, 4.96, 22.54], [-3.53, 4.25, 22.56], [-3.53, 4.26, 20.41], [-5.46, 4.95, 20.43], [-5.46, 4.94, 18.3], [-3.52, 4.28, 18.4], [-4.81, 0.42, 28.87], [-6.74, 1.12, 28.96], [-6.73, 1.12, 26.77], [-4.81, 0.41, 26.77], [-4.81, 0.42, 24.66], [-6.73, 1.12, 24.66], [-6.73, 1.12, 22.53], [-4.81, 0.42, 22.55], [-4.81, 0.42, 20.4], [-6.74, 1.12, 20.43], [-6.74, 1.11, 18.29], [-4.8, 0.42, 18.4], [-6.09, 3.04, 28.87], [-8.02, 3.74, 28.96], [-8.01, 3.74, 26.77], [-6.09, 3.04, 26.77], [-6.09, 3.04, 24.66], [-8.01, 3.74, 24.66], [-8.01, 3.74, 22.54], [-6.09, 3.04, 22.55], [-6.1, 3.04, 20.39], [-8.02, 3.74, 20.42], [-8.04, 3.74, 18.21], [-6.09, 3.02, 18.39]], "relaxed_positions_A": [[-18.63, 2.15, 6.88], [-18.63, -0.01, 9.67], [-18.67, 2.06, 12.73], [-0.43, 4.88, 15.84], [-14.9, 2.15, 6.88], [-14.9, -0.01, 9.67], [-14.96, 1.97, 12.89], [-17.28, 0.91, 15.88], [-16.77, -1.08, 6.88], [-16.76, 3.22, 9.67], [-16.67, -1.21, 12.77], [-18.5, -2.49, 15.89], [-11.18, 2.15, 6.88], [-11.17, -0.01, 9.67], [-11.2, 1.82, 12.85], [-12.98, 2.77, 15.92], [-13.04, -1.08, 6.88], [-13.04, 3.22, 9.67], [-12.82, -1.41, 12.68], [-14.13, -0.65, 15.87], [-7.45, 2.15, 6.88], [-7.44, -0.01, 9.67], [-7.32, 2.08, 12.7], [-8.96, 1.79, 15.81], [-9.31, -1.08, 6.88], [-9.31, 3.22, 9.67], [-9.14, -1.24, 12.6], [-10.46, -1.55, 15.85], [-3.72, 2.15, 6.88], [-3.72, -0.01, 9.67], [-3.69, 2.14, 12.69], [-5.58, 1.82, 15.92], [-5.59, 5.37, 6.88], [-5.58, 3.22, 9.67], [-5.45, 5.37, 12.74], [-7.28, -1.2, 15.77], [-20.49, -1.08, 6.88], [-20.49, 3.22, 9.67], [-20.34, -1.11, 12.91], [-2.09, 1.49, 15.79], [-1.86, 5.37, 6.88], [-1.85, 3.22, 9.67], [-1.81, 5.38, 12.62], [-3.64, 4.55, 15.76], [-7.41, -0.82, 29.16], [-9.33, -0.12, 29.25], [-9.33, -0.12, 27.06], [-7.41, -0.83, 27.06], [-7.4, -0.83, 24.96], [-9.33, -0.12, 24.96], [-9.31, -0.13, 22.82], [-7.4, -0.83, 22.84], [-7.4, -0.86, 20.63], [-9.31, -0.14, 20.71], [-9.35, -0.15, 18.51], [-7.41, -0.87, 18.59], [-8.69, 1.8, 29.16], [-10.61, 2.5, 29.25], [-10.61, 2.5, 27.06], [-8.69, 1.8, 27.06], [-8.69, 1.8, 24.96], [-10.61, 2.5, 24.96], [-10.6, 2.5, 22.83], [-8.68, 1.79, 22.85], [-8.7, 1.8, 20.63], [-10.6, 2.5, 20.72], [-10.65, 2.48, 18.47], [-8.73, 1.77, 18.57], [-9.97, 4.42, 29.16], [-11.89, -1.33, 29.25], [-11.89, -1.33, 27.06], [-9.97, 4.42, 27.06], [-9.97, 4.42, 24.96], [-11.89, -1.33, 24.96], [-11.88, -1.34, 22.84], [-9.96, 4.42, 22.85], [-9.98, 4.41, 20.63], [-11.9, -1.36, 20.73], [-11.95, -1.36, 18.49], [-10.01, 4.41, 18.6], [-11.25, 0.59, 29.16], [-13.18, 1.29, 29.25], [-13.17, 1.29, 27.06], [-11.25, 0.59, 27.06], [-11.25, 0.59, 24.96], [-13.17, 1.29, 24.96], [-13.16, 1.29, 22.84], [-11.24, 0.58, 22.84], [-11.24, 0.56, 20.7], [-13.18, 1.28, 20.76], [-13.17, 1.25, 18.62], [-11.27, 0.56, 18.76], [-12.53, 3.21, 29.16], [-14.46, 3.91, 29.25], [-14.45, 3.91, 27.06], [-12.53, 3.21, 27.06], [-12.53, 3.21, 24.96], [-14.45, 3.91, 24.96], [-14.45, 3.91, 22.84], [-12.52, 3.2, 22.86], [-12.52, 3.2, 20.68], [-14.43, 3.92, 20.76], [-14.49, 3.89, 18.6], [-12.56, 3.16, 18.65], [-13.81, -0.62, 29.16], [-15.74, 0.08, 29.25], [-15.73, 0.08, 27.06], [-13.81, -0.62, 27.06], [-13.81, -0.62, 24.96], [-15.73, 0.08, 24.96], [-15.73, 0.08, 22.85], [-13.81, -0.63, 22.86], [-13.81, -0.64, 20.71], [-15.74, 0.09, 20.76], [-15.74, 0.08, 18.59], [-13.84, -0.64, 18.62], [-15.09, 2.0, 29.16], [-17.02, 2.7, 29.25], [-17.01, 2.7, 27.06], [-15.09, 2.0, 27.06], [-15.09, 2.0, 24.96], [-17.01, 2.7, 24.96], [-17.02, 2.71, 22.84], [-15.09, 2.0, 22.86], [-15.09, 2.0, 20.73], [-17.03, 2.71, 20.76], [-16.98, 2.74, 18.61], [-15.1, 2.0, 18.74], [-16.38, -1.83, 29.16], [-18.3, -1.13, 29.25], [-18.3, -1.13, 27.06], [-16.37, -1.84, 27.06], [-16.37, -1.83, 24.96], [-18.3, -1.13, 24.96], [-18.3, -1.12, 22.84], [-16.37, -1.83, 22.86], [-16.37, -1.83, 20.74], [-18.29, -1.11, 20.76], [-18.29, -1.08, 18.63], [-16.37, -1.83, 18.75], [-17.66, 0.79, 29.16], [-19.58, 1.49, 29.25], [-19.58, 1.49, 27.06], [-17.66, 0.79, 27.06], [-17.65, 0.79, 24.96], [-19.58, 1.49, 24.96], [-19.58, 1.51, 22.84], [-17.66, 0.79, 22.87], [-17.66, 0.81, 20.71], [-19.57, 1.52, 20.73], [-19.52, 1.53, 18.51], [-17.63, 0.81, 18.63], [-18.94, 3.41, 29.16], [-0.36, 0.89, 29.25], [-0.36, 0.89, 27.06], [-18.94, 3.41, 27.06], [-18.94, 3.41, 24.96], [-0.36, 0.89, 24.96], [-0.37, 0.89, 22.83], [-18.94, 3.42, 22.86], [-18.95, 3.43, 20.69], [-0.37, 0.89, 20.72], [-0.32, 0.91, 18.47], [-18.91, 3.47, 18.65], [-20.22, -0.42, 29.16], [-1.64, 3.51, 29.25], [-1.64, 3.51, 27.06], [-20.22, -0.42, 27.06], [-20.22, -0.42, 24.96], [-1.64, 3.51, 24.96], [-1.65, 3.52, 22.82], [-20.23, -0.42, 22.84], [-20.23, -0.4, 20.7], [-1.65, 3.53, 20.71], [-1.61, 3.53, 18.5], [-20.2, -0.39, 18.75], [-1.0, 5.43, 29.16], [-2.93, -0.32, 29.25], [-2.92, -0.32, 27.06], [-1.0, 5.43, 27.06], [-1.0, 5.43, 24.96], [-2.92, -0.32, 24.96], [-2.92, -0.32, 22.82], [-1.0, 5.43, 22.85], [-0.99, 5.44, 20.64], [-2.91, -0.31, 20.69], [-2.9, -0.3, 18.44], [-0.95, 5.44, 18.61], [-2.28, 1.6, 29.16], [-4.21, 2.3, 29.25], [-4.2, 2.3, 27.06], [-2.28, 1.59, 27.06], [-2.28, 1.59, 24.96], [-4.2, 2.3, 24.96], [-4.2, 2.3, 22.81], [-2.28, 1.6, 22.85], [-2.27, 1.59, 20.64], [-4.19, 2.31, 20.7], [-4.17, 2.32, 18.52], [-2.24, 1.61, 18.57], [-3.56, 4.22, 29.16], [-5.49, 4.92, 29.25], [-5.48, 4.92, 27.06], [-3.56, 4.22, 27.06], [-3.56, 4.22, 24.96], [-5.48, 4.92, 24.96], [-5.48, 4.92, 22.82], [-3.57, 4.22, 22.85], [-3.56, 4.24, 20.63], [-5.48, 4.92, 20.69], [-5.48, 4.92, 18.46], [-3.55, 4.25, 18.59], [-4.84, 0.39, 29.16], [-6.77, 1.09, 29.25], [-6.77, 1.09, 27.06], [-4.84, 0.38, 27.06], [-4.84, 0.38, 24.96], [-6.76, 1.09, 24.96], [-6.77, 1.09, 22.81], [-4.84, 0.38, 22.83], [-4.84, 0.38, 20.64], [-6.78, 1.08, 20.7], [-6.8, 1.06, 18.52], [-4.85, 0.4, 18.65], [-6.13, 3.01, 29.16], [-8.05, 3.71, 29.25], [-8.05, 3.71, 27.06], [-6.12, 3.01, 27.06], [-6.12, 3.01, 24.96], [-8.05, 3.71, 24.96], [-8.04, 3.71, 22.82], [-6.12, 3.0, 22.83], [-6.13, 3.0, 20.63], [-8.06, 3.7, 20.69], [-8.07, 3.68, 18.42], [-6.11, 2.98, 18.62]], "largest_force_eV_per_A": 0.071}, "notes_on_the_results": {"warnings": ["The joined cell has rearranged, moving an atom of Pr in Pr by 3.3 Å, and another search could end elsewhere.", "Alone, the slab of Pr has rearranged, moving an atom of Pr by 2.1 Å, much as in the joined cell. Its bare levels are that slab's, and the work is measured against it."]}, "run_times": ["structure search with the learned potential PET-MAD and D3 (236 atoms): 849 s on 16 vCPUs (AMD EPYC).", "r²SCAN+rVV10 relaxation of a slab in our DFT code, 5 runs (192 to 236 atoms): 191 to 3,482 s each on 16 vCPUs (AMD EPYC, Intel Xeon).", "r²SCAN+rVV10 single point of a slab in our DFT code, 2 runs (236 atoms): 273 to 344 s each on 60 vCPUs (Intel Xeon).", "r²SCAN+rVV10 relaxation of a slab in our DFT code (44 atoms): 639 s on 16 vCPUs (AMD EPYC).", "r²SCAN+rVV10 single point of a slab in our DFT code (44 atoms): 232 s on 16 vCPUs (Intel Xeon).", "r²SCAN+rVV10 single point of a slab in our DFT code, 2 runs (192 atoms): 83 to 101 s each on 16 vCPUs (AMD EPYC)."]}